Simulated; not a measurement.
{"formula": "K2SrV4O12", "space_group": "P4/nbm", "property": "infrared spectrum", "method": {"name": "r²SCAN, from the harmonic vibrations at Γ and the Born charges", "program": "dft", "known_error": "In our tests of r²SCAN on 200 measured infrared and Raman lines of 41 crystals, half of the frequencies were within 1.6% and nine in ten within 7%, soft ones worst, but no intensity was compared with a measurement."}, "notes": ["By symmetry, the optical modes are 6A1g + 5B1g + 7B2g + 13Eg, seen in Raman spectra alone; 9A2u + 15Eu, seen in infrared spectra alone; and 6A1u + 7A2g + 8B1u + 7B2u, seen in neither.", "Only a few kinds of bond are examined in naming a mode's motion, so it may also stretch others.", "The lines are at their harmonic, transverse frequencies. Stability away from Γ wasn't calculated. Intensities are areas, averaged over directions and for a mole of the formula as it's written. A relative one has the largest as 100, and is null where symmetry forbids the line. Brackets give the direction of the field that is absorbed. Only the main shares of the kinetic energy are given.", "The remaining notes are on the crystal's structure and ground state.", "In a chromate or an alkali metal's vanadate, the gap in r²SCAN can be too wide, as four were by 15 to 23% in our tests."], "caution": "Some of these results are doubtful; see the notes after them.", "values": {"infrared_active_lines": 24, "strongest_line_cm-1": 819, "its_intensity_km_per_mol": 8237, "total_intensity_km_per_mol": 14027, "highest_polar_longitudinal_frequency_cm-1": 1023, "lines": [{"frequency_cm-1": 13, "symmetry": "A2g", "relative_intensity": null, "raman_active": false, "kinetic_energy": "O 63%, V 28%"}, {"frequency_cm-1": 38, "symmetry": "A2u (∥ c)", "relative_intensity": 0, "raman_active": false, "kinetic_energy": "O 49%, K 42%", "motion": "bends V₄O₁₂ groups"}, {"frequency_cm-1": 59, "symmetry": "Eu (⊥ c)", "relative_intensity": 0, "raman_active": false, "kinetic_energy": "O 46%, K 27%, V 26%", "motion": "turns V₄O₁₂ groups"}, {"frequency_cm-1": 61, "symmetry": "B2u", "relative_intensity": null, "raman_active": false, "kinetic_energy": "O 67%, V 20%", "motion": "bends V₄O₁₂ groups"}, {"frequency_cm-1": 71, "symmetry": "Eg", "relative_intensity": null, "raman_active": true, "kinetic_energy": "O 51%, V 42%"}, {"frequency_cm-1": 79, "symmetry": "Eu (⊥ c)", "relative_intensity": 0, "raman_active": false, "kinetic_energy": "K 63%, O 26%"}, {"frequency_cm-1": 82, "symmetry": "B2g", "relative_intensity": null, "raman_active": true, "kinetic_energy": "O 54%, V 46%", "motion": "shifts V₄O₁₂ groups"}, {"frequency_cm-1": 83, "symmetry": "Eg", "relative_intensity": null, "raman_active": true, "kinetic_energy": "O 52%, V 28%, Sr 20%"}, {"frequency_cm-1": 84, "symmetry": "A2u (∥ c)", "relative_intensity": 0, "raman_active": false, "kinetic_energy": "K 47%, O 28%, Sr 24%"}, {"frequency_cm-1": 95, "symmetry": "B2u", "relative_intensity": null, "raman_active": false, "kinetic_energy": "V 38%, O 35%, K 27%", "motion": "turns V₄O₁₂ groups"}, {"frequency_cm-1": 97, "symmetry": "B1u", "relative_intensity": null, "raman_active": false, "kinetic_energy": "K 94%"}, {"frequency_cm-1": 100, "symmetry": "B2g", "relative_intensity": null, "raman_active": true, "kinetic_energy": "O 83%, V 17%", "motion": "bends V₄O₁₂ groups"}, {"frequency_cm-1": 107, "symmetry": "A2g", "relative_intensity": null, "raman_active": false, "kinetic_energy": "Sr 79%"}, {"frequency_cm-1": 110, "symmetry": "Eu (⊥ c)", "relative_intensity": 0, "raman_active": false, "kinetic_energy": "K 64%, O 31%"}, {"frequency_cm-1": 113, "symmetry": "A2u (∥ c)", "relative_intensity": 0, "raman_active": false, "kinetic_energy": "K 42%, O 38%, Sr 17%"}, {"frequency_cm-1": 119, "symmetry": "B1u", "relative_intensity": null, "raman_active": false, "kinetic_energy": "K 54%, O 39%"}, {"frequency_cm-1": 120, "symmetry": "B1g", "relative_intensity": null, "raman_active": true, "kinetic_energy": "V 57%, O 43%", "motion": "bends V₄O₁₂ groups"}, {"frequency_cm-1": 122, "symmetry": "A1u", "relative_intensity": null, "raman_active": false, "kinetic_energy": "K 37%, O 32%, V 31%", "motion": "bends V₄O₁₂ groups"}, {"frequency_cm-1": 127, "symmetry": "A2g", "relative_intensity": null, "raman_active": false, "kinetic_energy": "O 58%, V 32%", "motion": "bends V₄O₁₂ groups"}, {"frequency_cm-1": 131, "symmetry": "B2g", "relative_intensity": null, "raman_active": true, "kinetic_energy": "O 99%", "motion": "bends V₄O₁₂ groups"}, {"frequency_cm-1": 133, "symmetry": "Eu (⊥ c)", "relative_intensity": 3, "raman_active": false, "kinetic_energy": "K 31%, O 29%, Sr 25%"}, {"frequency_cm-1": 137, "symmetry": "Eg", "relative_intensity": null, "raman_active": true, "kinetic_energy": "Sr 41%, O 36%, V 23%"}, {"frequency_cm-1": 139, "symmetry": "A2u (∥ c)", "relative_intensity": 4, "raman_active": false, "kinetic_energy": "Sr 38%, O 25%, K 24%"}, {"frequency_cm-1": 146, "symmetry": "A1g", "relative_intensity": null, "raman_active": true, "kinetic_energy": "O 91%", "motion": "bends V₄O₁₂ groups"}, {"frequency_cm-1": 146, "symmetry": "A1u", "relative_intensity": null, "raman_active": false, "kinetic_energy": "K 55%, V 25%, O 20%"}, {"frequency_cm-1": 156, "symmetry": "B1u", "relative_intensity": null, "raman_active": false, "kinetic_energy": "K 49%, O 41%"}, {"frequency_cm-1": 162, "symmetry": "Eg", "relative_intensity": null, "raman_active": true, "kinetic_energy": "O 70%, Sr 24%", "motion": "bends V₄O₁₂ groups"}, {"frequency_cm-1": 164, "symmetry": "Eu (⊥ c)", "relative_intensity": 3, "raman_active": false, "kinetic_energy": "K 41%, O 39%"}, {"frequency_cm-1": 166, "symmetry": "Eu (⊥ c)", "relative_intensity": 1, "raman_active": false, "kinetic_energy": "K 51%, Sr 34%"}, {"frequency_cm-1": 166, "symmetry": "A2u (∥ c)", "relative_intensity": 0, "raman_active": false, "kinetic_energy": "O 87%", "motion": "bends V₄O₁₂ groups"}, {"frequency_cm-1": 175, "symmetry": "B2u", "relative_intensity": null, "raman_active": false, "kinetic_energy": "K 59%, O 22%, V 19%"}, {"frequency_cm-1": 201, "symmetry": "A2u (∥ c)", "relative_intensity": 0, "raman_active": false, "kinetic_energy": "O 59%, K 24%, V 17%", "motion": "bends V₄O₁₂ groups"}, {"frequency_cm-1": 219, "symmetry": "Eg", "relative_intensity": null, "raman_active": true, "kinetic_energy": "O 86%", "motion": "bends V₄O₁₂ groups"}, {"frequency_cm-1": 226, "symmetry": "Eu (⊥ c)", "relative_intensity": 2, "raman_active": false, "kinetic_energy": "O 83%", "motion": "bends V₄O₁₂ groups"}, {"frequency_cm-1": 236, "symmetry": "Eg", "relative_intensity": null, "raman_active": true, "kinetic_energy": "O 84%, V 15%", "motion": "bends V₄O₁₂ groups"}, {"frequency_cm-1": 245, "symmetry": "B2u", "relative_intensity": null, "raman_active": false, "kinetic_energy": "O 61%, V 38%", "motion": "bends V₄O₁₂ groups"}, {"frequency_cm-1": 246, "symmetry": "Eu (⊥ c)", "relative_intensity": 0, "raman_active": false, "kinetic_energy": "O 67%, V 29%", "motion": "bends V₄O₁₂ groups"}, {"frequency_cm-1": 248, "symmetry": "B2g", "relative_intensity": null, "raman_active": true, "kinetic_energy": "O 76%, V 24%", "motion": "bends V₄O₁₂ groups"}, {"frequency_cm-1": 250, "symmetry": "A1g", "relative_intensity": null, "raman_active": true, "kinetic_energy": "O 74%, V 26%", "motion": "bends V₄O₁₂ groups"}, {"frequency_cm-1": 261, "symmetry": "A1u", "relative_intensity": null, "raman_active": false, "kinetic_energy": "O 85%", "motion": "bends V₄O₁₂ groups"}, {"frequency_cm-1": 261, "symmetry": "Eg", "relative_intensity": null, "raman_active": true, "kinetic_energy": "O 66%, V 31%", "motion": "bends V₄O₁₂ groups"}, {"frequency_cm-1": 262, "symmetry": "B1u", "relative_intensity": null, "raman_active": false, "kinetic_energy": "O 82%, V 17%", "motion": "bends V₄O₁₂ groups"}, {"frequency_cm-1": 266, "symmetry": "A2g", "relative_intensity": null, "raman_active": false, "kinetic_energy": "O 61%, V 38%", "motion": "bends V₄O₁₂ groups"}, {"frequency_cm-1": 268, "symmetry": "B1g", "relative_intensity": null, "raman_active": true, "kinetic_energy": "O 98%", "motion": "bends V₄O₁₂ groups"}, {"frequency_cm-1": 274, "symmetry": "Eu (⊥ c)", "relative_intensity": 0, "raman_active": false, "kinetic_energy": "O 82%", "motion": "bends V₄O₁₂ groups"}, {"frequency_cm-1": 302, "symmetry": "A2g", "relative_intensity": null, "raman_active": false, "kinetic_energy": "O 61%, V 39%", "motion": "bends V₄O₁₂ groups"}, {"frequency_cm-1": 331, "symmetry": "B1u", "relative_intensity": null, "raman_active": false, "kinetic_energy": "O 96%", "motion": "bends V₄O₁₂ groups"}, {"frequency_cm-1": 340, "symmetry": "Eu (⊥ c)", "relative_intensity": 4, "raman_active": false, "kinetic_energy": "O 82%, V 18%", "motion": "bends V₄O₁₂ groups"}, {"frequency_cm-1": 342, "symmetry": "A1g", "relative_intensity": null, "raman_active": true, "kinetic_energy": "O 93%", "motion": "bends V₄O₁₂ groups"}, {"frequency_cm-1": 343, "symmetry": "B2u", "relative_intensity": null, "raman_active": false, "kinetic_energy": "O 68%, V 32%", "motion": "bends V₄O₁₂ groups"}, {"frequency_cm-1": 360, "symmetry": "Eg", "relative_intensity": null, "raman_active": true, "kinetic_energy": "O 89%", "motion": "bends V₄O₁₂ groups"}, {"frequency_cm-1": 360, "symmetry": "B1g", "relative_intensity": null, "raman_active": true, "kinetic_energy": "O 87%", "motion": "bends V₄O₁₂ groups"}, {"frequency_cm-1": 362, "symmetry": "B2g", "relative_intensity": null, "raman_active": true, "kinetic_energy": "O 86%", "motion": "bends V₄O₁₂ groups"}, {"frequency_cm-1": 364, "symmetry": "A2u (∥ c)", "relative_intensity": 0, "raman_active": false, "kinetic_energy": "O 80%, V 20%", "motion": "bends V₄O₁₂ groups"}, {"frequency_cm-1": 369, "symmetry": "B1u", "relative_intensity": null, "raman_active": false, "kinetic_energy": "O 93%", "motion": "bends V₄O₁₂ groups"}, {"frequency_cm-1": 370, "symmetry": "Eu (⊥ c)", "relative_intensity": 1, "raman_active": false, "kinetic_energy": "O 89%", "motion": "bends V₄O₁₂ groups"}, {"frequency_cm-1": 372, "symmetry": "A1g", "relative_intensity": null, "raman_active": true, "kinetic_energy": "O 99%", "motion": "bends V₄O₁₂ groups"}, {"frequency_cm-1": 377, "symmetry": "Eg", "relative_intensity": null, "raman_active": true, "kinetic_energy": "O 87%", "motion": "bends V₄O₁₂ groups"}, {"frequency_cm-1": 378, "symmetry": "A1u", "relative_intensity": null, "raman_active": false, "kinetic_energy": "O 91%", "motion": "bends V₄O₁₂ groups"}, {"frequency_cm-1": 472, "symmetry": "B1u", "relative_intensity": null, "raman_active": false, "kinetic_energy": "O 64%, V 36%", "motion": "stretches V–O symmetrically"}, {"frequency_cm-1": 483, "symmetry": "A1g", "relative_intensity": null, "raman_active": true, "kinetic_energy": "O 64%, V 36%", "motion": "stretches V–O symmetrically"}, {"frequency_cm-1": 526, "symmetry": "Eu (⊥ c)", "relative_intensity": 6, "raman_active": false, "kinetic_energy": "V 52%, O 48%", "motion": "stretches V–O"}, {"frequency_cm-1": 532, "symmetry": "Eg", "relative_intensity": null, "raman_active": true, "kinetic_energy": "V 51%, O 49%", "motion": "stretches V–O"}, {"frequency_cm-1": 575, "symmetry": "A2u (∥ c)", "relative_intensity": 0, "raman_active": false, "kinetic_energy": "V 65%, O 35%", "motion": "stretches V–O"}, {"frequency_cm-1": 595, "symmetry": "B2g", "relative_intensity": null, "raman_active": true, "kinetic_energy": "V 64%, O 36%", "motion": "stretches V–O"}, {"frequency_cm-1": 673, "symmetry": "A2g", "relative_intensity": null, "raman_active": false, "kinetic_energy": "O 82%, V 18%", "motion": "stretches V–O antisymmetrically"}, {"frequency_cm-1": 674, "symmetry": "B2u", "relative_intensity": null, "raman_active": false, "kinetic_energy": "O 82%, V 18%", "motion": "stretches V–O antisymmetrically"}, {"frequency_cm-1": 819, "symmetry": "Eu (⊥ c)", "relative_intensity": 100, "raman_active": false, "kinetic_energy": "O 78%, V 21%", "motion": "stretches V–O"}, {"frequency_cm-1": 835, "symmetry": "Eg", "relative_intensity": null, "raman_active": true, "kinetic_energy": "O 75%, V 25%", "motion": "stretches V–O"}, {"frequency_cm-1": 837, "symmetry": "B1g", "relative_intensity": null, "raman_active": true, "kinetic_energy": "O 76%, V 24%", "motion": "stretches V–O"}, {"frequency_cm-1": 910, "symmetry": "B2u", "relative_intensity": null, "raman_active": false, "kinetic_energy": "O 65%, V 35%", "motion": "stretches V–O antisymmetrically"}, {"frequency_cm-1": 923, "symmetry": "A1u", "relative_intensity": null, "raman_active": false, "kinetic_energy": "O 95%", "motion": "stretches V–O"}, {"frequency_cm-1": 925, "symmetry": "B2g", "relative_intensity": null, "raman_active": true, "kinetic_energy": "O 65%, V 35%", "motion": "stretches V–O antisymmetrically"}, {"frequency_cm-1": 926, "symmetry": "Eu (⊥ c)", "relative_intensity": 5, "raman_active": false, "kinetic_energy": "O 66%, V 34%", "motion": "stretches V–O antisymmetrically"}, {"frequency_cm-1": 933, "symmetry": "A2g", "relative_intensity": null, "raman_active": false, "kinetic_energy": "O 66%, V 34%", "motion": "stretches V–O antisymmetrically"}, {"frequency_cm-1": 937, "symmetry": "A2u (∥ c)", "relative_intensity": 36, "raman_active": false, "kinetic_energy": "O 65%, V 35%", "motion": "stretches V–O antisymmetrically"}, {"frequency_cm-1": 940, "symmetry": "Eg", "relative_intensity": null, "raman_active": true, "kinetic_energy": "O 67%, V 33%", "motion": "stretches V–O antisymmetrically"}, {"frequency_cm-1": 945, "symmetry": "B1g", "relative_intensity": null, "raman_active": true, "kinetic_energy": "O 96%", "motion": "stretches V–O"}, {"frequency_cm-1": 964, "symmetry": "Eu (⊥ c)", "relative_intensity": 4, "raman_active": false, "kinetic_energy": "O 87%", "motion": "stretches V–O"}, {"frequency_cm-1": 965, "symmetry": "Eg", "relative_intensity": null, "raman_active": true, "kinetic_energy": "O 87%", "motion": "stretches V–O"}, {"frequency_cm-1": 978, "symmetry": "A1u", "relative_intensity": null, "raman_active": false, "kinetic_energy": "O 78%, V 22%", "motion": "stretches V–O symmetrically"}, {"frequency_cm-1": 990, "symmetry": "B1u", "relative_intensity": null, "raman_active": false, "kinetic_energy": "O 80%, V 20%", "motion": "stretches V–O symmetrically"}, {"frequency_cm-1": 997, "symmetry": "A1g", "relative_intensity": null, "raman_active": true, "kinetic_energy": "O 80%, V 20%", "motion": "stretches V–O symmetrically"}]}, "structure": {"origin_choice": 2, "cell": {"a": 10.898, "c": 5.343}, "sites": [["K", "4e", 0, 0, 0], ["Sr", "2a", 0.25, 0.25, 0], ["V", "8l", 0.5301, 0.25, 0.5], ["O", "8m", 0.1259, 0.8741, 0.3958], ["O", "16n", 0.0552, 0.2046, 0.2641]], "relaxed_in": "r²SCAN", "starting_structure": "a measured one from the Crystallography Open Database"}, "ground_state": {"method": "r²SCAN", "program": "dft", "energy_above_hull_meV_per_atom": 0, "magnetic_order": "none"}, "notes_on_the_results": {"notes": ["The Born charges, as means over directions and each element's atoms, are 1.25 for K, 3.34 for Sr, 3.62 for V and −1.69 for O. A line's dipole needn't follow from the mean Born charges, since their principal values run from 0.90 to 1.53 for K and from −4.38 to −0.47 for O.", "The lowest vibration at Γ, at 13 cm⁻¹, is too near zero to tell whether the crystal would distort."]}, "run_times": {"this_property": ["r²SCAN DFPT Γ-point phonons, permittivity and Born charges with their ground state (38 atoms, 24 k-points, further k-points of its own for the field's response): 1.9 min on 16 vCPUs (AMD EPYC)."]}}